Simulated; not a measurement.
{"formula": "CeBiO2Cl2", "space_group": "P4mm", "property": "magnetic ground state among collinear orders", "method": {"name": "r²SCAN+U (U = 1 eV on Ce)", "program": "dft", "known_error": "On oxides and halides of Ce and uranium we have tested it on only two measured magnets, which are too few to give its error."}, "notes": ["The moments are spins alone, and a site's is that within a sphere whose radius is about 0.4 of its atom's shortest bond.", "The values with spin–orbit coupling rest on a further run, with no atom moved and the spins started along c. All the others leave it out. A small change in Ce's spin doesn't show that the coupling matters little.", "The ground state's two gaps alone don't show whether spin–orbit coupling has inverted the bands.", "In our tests on UO₂, CeO₂ and CeF₃, the gap in r²SCAN+U was about 1 to 3 eV too narrow (against the measured gaps in Chen and Kaltsoyannis, J. Phys. Chem. C 126, 11426, 2022; Lukens et al., Chemical Science, 2023; and Itoh et al., Journal of Luminescence, 2009).", "With spin–orbit coupling a gap in r²SCAN+U is usually too narrow, unless the bands are inverted, so it needn't be nearer the real one than the gap without."], "caution": "Some of these results are doubtful; see the notes after them.", "values": {"magnetic_order": "ferromagnetic", "kind_of_order_is_decided_in_this_method": false, "net_moment_μB_per_formula_unit": 1.0, "magnetisation_T": 0.1, "site_moments_μB": {"Ce": 0.94}, "with_spin_orbit": {"sizes_of_spin_moments_μB": {"Ce": 0.93}, "net_spin_moment_μB_per_formula_unit": 0.99}, "without_it_on_the_same_k_points": {"sizes_of_spin_moments_μB": {"Ce": 0.94}, "net_spin_moment_μB_per_formula_unit": 1.0}, "list_of_orders": [{"order": "spins opposed in half of the Ce–Ce pairs at 3.99 Å, all at 5.65 Å and all at 7.13 Å", "energy_meV_per_magnetic_atom": -0.1}, {"order": "parallel spins", "energy_meV_per_magnetic_atom": 0}, {"order": "spins opposed in half of the Ce–Ce pairs at 3.99 Å, all at 5.65 Å and none at 7.13 Å", "energy_meV_per_magnetic_atom": 0.0}, {"order": "spins opposed in all of the Ce–Ce pairs at 3.99 Å, none at 5.65 Å and all at 7.13 Å", "energy_meV_per_magnetic_atom": 0.0}]}, "structure": {"cell": {"a": 3.994, "c": 7.129}, "sites": [["Ce", "1a", 0, 0, 0], ["Bi", "1b", 0.5, 0.5, 0.3452], ["O", "2c", 0.5, 0, 0.1842], ["Cl", "1a", 0, 0, 0.5587], ["Cl", "1b", 0.5, 0.5, 0.835]], "relaxed_in": "r²SCAN+U (U = 1 eV on Ce)", "starting_structure": "a calculated one from the Open Quantum Materials Database"}, "ground_state": {"method": "r²SCAN+U", "program": "dft", "energy_above_hull_meV_per_atom": 8}, "notes_on_the_results": {"notes": ["By their coarse meshes of k-points, the list's energies can be several meV off.", "The lowest orders that were compared lie within 1 meV per magnetic atom of each other, so in this method the crystal would order only below about 10 K, if at all, unless other pairs of spins couple more strongly.", "The magnetic order is undecided, since the lowest states are too close to rank with confidence. One of them has opposed spins and no net moment, and the values are for another.", "This is the lowest state found from seven collinear starts. The list's distances and energies, per Ce, are from rougher runs with fewer k-points, on the structure relaxed from parallel spins. With the full k-points, and relaxed only where that promised a gain, the best other state lies within 0.1 meV per Ce of it. The list leaves out further states, from 0.0 up.", "An order of the f orbitals strains the crystal by up to 0.2%, which is averaged out in the structure that is given.", "The electrons with a U may settle in several states, and this is the lowest that a search found in this cell. The orbitals with a U have less symmetry than the starting structure, and the atoms were free to follow. The moment on Ce is the spin alone, without the orbital moment, which opposes the spin and is usually larger. A run that starts from free atoms' orbitals, with high parallel spins, ends instead in a metal. That lies 78 meV per atom above the lowest state that a search of the orbitals finds, with both on a starting guess that a learned potential had relaxed and DFT hadn't."]}}